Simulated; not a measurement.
{"formula": "Li2MgCdAs2", "space_group": "P-4m2", "property": "band gap", "method": {"name": "HSE06, without phonons or spin–orbit coupling, but for the values that name the coupling", "program": "dft", "known_error": "In our tests on 150 semiconductors to which it gave 1 to 4 eV, HSE06 missed the measured gap by 0.3 eV on average, and was up to about 1 eV too narrow in ionic ones."}, "notes": ["In our tests on 16 gaps under 4 eV, HSE06 with the coupling was 0.2 eV narrower than measured on average, and it can be 1 eV narrower in an ionic crystal."], "values": {"band_gap_eV": 1.56, "gap_type": "direct", "valence_top_at": "Γ", "conduction_bottom_at": "Γ", "least_direct_gap_eV": 1.56, "band_gap_with_spin_orbit_eV": 1.47}, "structure": {"cell": {"a": 4.401, "c": 6.208}, "sites": [["Li", "1a", 0, 0, 0], ["Li", "1c", 0.5, 0.5, 0.5], ["Mg", "1b", 0.5, 0.5, 0], ["Cd", "1d", 0, 0, 0.5], ["As", "2g", 0, 0.5, 0.2416]], "relaxed_in": "r²SCAN", "starting_structure": "a calculated one, made by putting other elements into a structure from the Materials Project or the Crystallography Open Database and relaxing it with the learned potential PET-OMat"}, "ground_state": {"method": "r²SCAN", "program": "dft", "energy_above_hull_meV_per_atom": 2, "band_gap_eV": 1.34, "magnetic_order": "none"}, "notes_on_the_results": {"notes": ["The gap with spin–orbit coupling is HSE06's, less the 0.09 eV that the coupling takes from the gap in r²SCAN on this structure."]}, "run_times": {"this_property": ["HSE06 single point with band energies (6 atoms, 108 k-points, bands at 1 k-point): 7 s on 16 vCPUs (AMD EPYC).", "r²SCAN+SOC single point with band energies (6 atoms, 72 k-points, with a search for the band edges over many further k-points): 8 s on 16 vCPUs (AMD EPYC).", "Together these used 4.0 vCPU-minutes.", "Of these, the runs added for a study of the band edges with spin–orbit coupling (methods run: r²SCAN+SOC) used 2.1 vCPU-minutes.", "A calculation may also rest on runs that weren't added for it."]}}